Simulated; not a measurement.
{"formula": "La2Mg4CoIr", "space_group": "Amm2", "property": "magnetic ground state among collinear orders", "method": {"name": "r²SCAN", "program": "dft", "known_error": "On metals of V to Ni other than oxides and halides in our tests, it told rightly whether a magnet has a net moment or is an antiferromagnet in 82 of 96, made strong magnets' net moments 14% too large on average, and gave moments to 13 of 22 that have no magnetic order. Its competing phases and elements may have used any of our builds. Put on one zero, their energies agreed within 0.13 meV per atom in nine of ten, but about one magnetic run in fifty ended in another state."}, "notes": ["The moments are spins alone, and a site's is that within a sphere whose radius is about 0.4 of its atom's shortest bond.", "A label such as La1 counts that element's sites, in the structure's order.", "The values with spin–orbit coupling rest on a further run, with no atom moved and the spins started along c. All the others leave it out.", "r²SCAN puts the magnetic metals Cr, Fe and Co too low in energy beside many of their compounds, so one that has been made can seem unstable, most of all where that element is among its competing phases.", "Plain r²SCAN's moments in the antiferromagnetic metals that we tested were about right where the measured ones are large, but 1 to 2 μB too high where those are about 2 μB or less. Plain r²SCAN also gives moments, small or large, to many metals that have no magnetic order."], "caution": "Some of these results are doubtful; see the notes after them.", "structure": {"cell": {"a": 8.594, "b": 4.158, "c": 10.333}, "sites": [["La", "2a", 0, 0, 0], ["La", "2b", 0.5, 0, 0.1219], ["Mg", "4c", 0.1978, 0, 0.7161], ["Mg", "4c", 0.3075, 0, 0.4012], ["Co", "2a", 0, 0, 0.2847], ["Ir", "2b", 0.5, 0, 0.8302]], "relaxed_in": "r²SCAN", "starting_structure": "a calculated one from the Open Quantum Materials Database"}, "values": {"magnetic_order": "antiferromagnetic", "kind_of_order_is_decided_in_this_method": false, "net_moment_μB_per_formula_unit": 0.0, "site_moments_μB": {"La1": [0.09, -0.09], "Co": [1.64, -1.64]}, "with_spin_orbit": {"sizes_of_spin_moments_μB": {"Co": 1.62}}, "without_it_on_the_same_k_points": {"sizes_of_spin_moments_μB": {"Co": 1.63}}, "list_of_orders": [{"order": "the ground state's order (spins opposed in none of the Co–Co pairs at 4.18 Å, none at 5.57 Å and all at 8.56 Å)", "energy_meV_per_magnetic_atom": -0.9}, {"order": "parallel spins", "energy_meV_per_magnetic_atom": 0}, {"order": "spins opposed in none of the Co–Co pairs at 4.18 Å, none at 5.57 Å and half at 8.56 Å", "energy_meV_per_magnetic_atom": 0.6}, {"order": "spins opposed in none of the Co–Co pairs at 4.18 Å, half at 5.57 Å and none at 8.56 Å", "energy_meV_per_magnetic_atom": 30}, {"order": "spins opposed in all of the Co–Co pairs at 4.18 Å, half at 5.57 Å and all at 8.56 Å", "energy_meV_per_magnetic_atom": 71}]}, "ground_state": {"method": "r²SCAN", "program": "dft", "energy_above_hull_meV_per_atom": 67}, "notes_on_the_results": {"notes": ["By their coarse meshes of k-points, the list's energies can be several meV off.", "The magnetic order is undecided, since the lowest states are too close to rank with confidence. One of them has a net moment of 1.5 μB per formula unit, and the values are for another. Spins are parallel out to 8.32 Å, and opposed in all of the Co–Co pairs at 8.59 Å and in all at 9.55 Å. The spins form alternating (100) layers, 8.6 Å apart.", "This is the lowest state found from nine collinear starts. The list's distances and energies, per Co, are from rougher runs with fewer k-points, on the structure relaxed from parallel spins. With the two compared states relaxed and with the full k-points, this state lies 1.9 meV per Co below parallel spins. The list leaves out further states, from +34 up."]}}